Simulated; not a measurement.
{"formula": "NaHgAlCl6", "space_group": "C2", "property": "spin–orbit splittings at the band edges", "method": {"name": "r²SCAN with spin–orbit coupling", "program": "dft", "known_error": "In our tests on 11 semiconductors with no atom heavier than tellurium, r²SCAN's split-off energies were typically 5% under the measured ones (in Carrier and Wei, arXiv:cond-mat/0403409), while its gaps are usually too narrow, and its spin splittings have had only one test against measurement (Sakano et al., arXiv:1205.3005)."}, "notes": ["The bands, and so the gap, were made self-consistent with spin–orbit coupling, with no atom moved.", "Coordinates of k are in the reciprocal axes of the conventional cell.", "The remaining notes are on the crystal's structure and ground state.", "The gap of a halide in r²SCAN+rVV10 is typically 25 to 35% too narrow, by our tests."], "caution": "The crystal's structure or ground state is in some doubt; see the notes after the results.", "structure": {"cell": {"a": 6.491, "b": 13.791, "c": 5.843, "beta": 100.05}, "sites": [["Na", "2a", 0, 0, 0], ["Hg", "2b", 0, 0.34, 0.5], ["Al", "2a", 0, 0.5913, 0], ["Cl", "4c", 0.1816, 0.8351, 0.2578], ["Cl", "4c", 0.2243, 0.659, 0.824], ["Cl", "4c", 0.1937, 0.5023, 0.2597]], "relaxed_in": "r²SCAN+rVV10", "starting_structure": "a calculated one from the Alexandria database"}, "values": {"r²SCAN_gap_without_the_coupling_eV": 3.87, "r²SCAN_gap_with_the_coupling_eV": 3.86, "valence_top_at": "near k = (0.53, 0, 0.1)", "conduction_bottom_at": "Γ", "valence_spin_splitting_meV": 10, "conduction_spin_splitting_meV": 0, "conduction_spin_splitting_coefficient_α_eV_Å": 0.06}, "ground_state": {"method": "r²SCAN+rVV10", "program": "dft", "energy_above_hull_meV_per_atom": 60, "magnetic_order": "none"}, "notes_on_the_results": {"notes": ["Without the coupling, neither edge is a threefold level that lies clear of the other bands, so no split-off energy is given.", "Spins at the valence edge: the band's two branches lie 10 meV apart, with their spins roughly along [1 0 0]. The edge is a valley away from the k-points at which time reversal makes them meet, so it has no linear coefficient. Of such points the band comes nearest to the edge at the zone-boundary point k = (0.5, 0.5, 0), 24 meV lower, near which its branches part by 2αk, with α of 0.07 eV Å roughly along [3 −1 1] and next to nothing across it.", "Spins at the conduction edge: the band's two branches lie within 1 meV of each other. Near Γ they part by 2αk, with a linear coefficient α of 0.06 eV Å roughly along [1 0 1] and next to nothing across it. The spins keep mostly to one axis, roughly along [1 0 −3]. Their component along it makes up 95% of their squared length, with each direction of k weighted by its splitting squared. Rashba's pattern makes up 62% of the spins' squared length, with the same weights.", "The remaining notes are on the crystal's structure and ground state.", "The crystal's relaxation moved far from the starting structure."]}, "run_times": {"this_property": ["r²SCAN single point, 2 runs (9 atoms): 16 s (36 k-points) and 21 s (160 k-points) on 4 vCPUs (Intel Xeon).", "r²SCAN single point with band energies (9 atoms, 36 k-points, bands at 97 k-points): 6 s on 16 vCPUs (AMD EPYC).", "r²SCAN single point with band energies, 2 runs (9 atoms, 36 k-points, bands at 15 k-points): 8 to 9 s each on 4 vCPUs (Intel Xeon).", "r²SCAN+SOC single point with band energies (9 atoms, 36 k-points, with a search for the band edges over many further k-points): 41 s on 16 vCPUs (Intel Xeon).", "Together these used 16 vCPU-minutes."]}}